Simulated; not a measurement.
{"formula": "ScHfV2O6", "space_group": "P1", "property": "magnetic ground state among collinear orders", "method": {"name": "r²SCAN+U (U = 1 eV on V)", "program": "dft", "known_error": "On oxides and halides with a U in our tests, it told rightly whether a magnet has a net moment or is an antiferromagnet in 158 of 184, missed measured ordered moments by 0.3 μB on average, and gave an order to 10 of 11 that really have none. Its competing phases and elements may have used any of our builds. Put on one zero, their energies agreed within 0.13 meV per atom in nine of ten, but about one magnetic run in fifty ended in another state."}, "notes": ["The moments are spins alone, and a site's is that within a sphere whose radius is about 0.4 of its atom's shortest bond.", "A label such as V2 counts that element's sites, in the structure's order.", "The values with spin–orbit coupling rest on a further run, with no atom moved and the spins started along c. All the others leave it out.", "In our tests on oxides, the gap in r²SCAN with a U missed measured ones by 0.5 eV on average, and was about as often too wide as too narrow.", "With a U, an order of the d orbitals can distort a crystal far more than it really does."], "caution": "Some of these results are doubtful; see the notes after them.", "structure": {"cell": {"a": 5.227, "b": 5.241, "c": 5.587, "alpha": 117.38, "beta": 90.04, "gamma": 119.63}, "sites": [["Sc", "1a", 0, 0, 0], ["Hf", "1a", 0.5024, 0.9967, 0.4991], ["V", "1a", 0.2998, 0.5909, 0.8895], ["V", "1a", 0.7986, 0.5872, 0.3863], ["O", "1a", 0.1001, 0.7773, 0.1758], ["O", "1a", 0.1998, 0.7716, 0.6842], ["O", "1a", 0.3936, 0.4885, 0.1779], ["O", "1a", 0.5789, 0.4778, 0.6863], ["O", "1a", 0.6911, 0.0812, 0.1833], ["O", "1a", 0.8993, 0.0932, 0.6825]], "relaxed_in": "r²SCAN+U (U = 1 eV on V)", "starting_structure": "a calculated one from the Alexandria database"}, "values": {"magnetic_order": "antiferromagnetic", "kind_of_order_is_decided_in_this_method": true, "net_moment_μB_per_formula_unit": 0.0, "site_moments_μB": {"V2": [2.09, -2.09], "V1": [1.57, -1.57]}, "with_spin_orbit": {"sizes_of_spin_moments_μB": {"V": {"from": 1.57, "to": 2.09}}}, "without_it_on_the_same_k_points": {"sizes_of_spin_moments_μB": {"V": {"from": 1.57, "to": 2.09}}}, "list_of_orders": [{"order": "spins opposed in half of the V–V pairs at 3.85 Å, none at 5.25 Å, all at 7.10 Å and none at 7.13 Å", "energy_meV_per_magnetic_atom": -10.4}, {"order": "spins opposed in half of the V–V pairs at 3.85 Å, 2/3 at 5.25 Å, none at 7.10 Å and all at 7.13 Å", "energy_meV_per_magnetic_atom": -2.7}, {"order": "parallel spins", "energy_meV_per_magnetic_atom": 0}, {"order": "spins opposed in 1/3 of the V–V pairs at 3.85 Å, 2/3 at 5.25 Å, all at 7.10 Å and all at 7.13 Å", "energy_meV_per_magnetic_atom": 1.4}, {"order": "the ground state's order (spins opposed in half of the V–V pairs at 3.85 Å, 2/3 at 5.25 Å, all at 7.10 Å and none at 7.13 Å)", "energy_meV_per_magnetic_atom": 7.9}, {"order": "spins opposed in all of the V–V pairs at 3.85 Å, none at 5.25 Å, all at 7.10 Å and all at 7.13 Å", "energy_meV_per_magnetic_atom": 23}]}, "ground_state": {"method": "r²SCAN+U", "program": "dft", "energy_above_hull_meV_per_atom": 36}, "notes_on_the_results": {"notes": ["By their coarse meshes of k-points, the list's energies can be several meV off.", "The crystal's relaxation began in space group R3 with 10 atoms in the primitive cell, and didn't keep that symmetry.", "Spins are opposed in half of the V1–V2 pairs at 3.83 Å and in all at 3.87 Å. The spins form (100) layers 2.2 Å apart, two up and two down.", "This is the lowest state found from nine collinear starts. The list's distances and energies, per V, are from rougher runs with fewer k-points, on the structure relaxed from parallel spins. With the two compared states relaxed and with the full k-points, this state lies 12.4 meV per V below parallel spins. The order that is lowest in the list ends 1.6 meV per V above this one. The list leaves out further states, from +8.7 up.", "This order ends lower than in the list, after a relaxation that strains the crystal by up to 1.0%.", "The electrons with a U may settle in several states, and this is the lowest that a search found in this cell. The orbitals with a U have less symmetry than the starting structure, and the atoms were free to follow."]}}